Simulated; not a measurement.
{"formula": "Sr2MnGe2O7", "space_group": "P-42_1m", "property": "Bader charges", "method": {"name": "r²SCAN+U (U = 1.7 eV on Mn), with Bader's analysis of the density", "program": "our DFT code", "known_error": "In our tests on over 100 crystals, our DFT code's and VASP's mean charges of an element differed by 0.01 e in the median, and by about 0.3 e at most, in perchlorates, where our DFT code's match a calculation with all the electrons."}, "notes": ["A Bader charge is not an oxidation state: in a salt it's usually smaller, and in an alloy it also counts how the atoms share the space.", "Our own script averages the atoms' charges, and gives any maximum of the density on a bond between two like atoms of a non-metal or metalloid to those atoms.", "The remaining notes are on the crystal's structure and ground state.", "In our tests on oxides of divalent Mn or Ni, the gap in r²SCAN with a U was mostly too narrow, by up to 1.8 eV.", "r²SCAN+U can choose the wrong magnetic order, or give one to a crystal that really has none."], "values": {"mean_charges_e": {"Sr": 1.68, "Mn": 1.49, "Ge": 2.39, "O": -1.37}, "mean_basin_volumes_Å3": {"Sr": 17.7, "Mn": 12.1, "Ge": 8.5, "O": 16.9}}, "structure": {"cell": {"a": 8.295, "c": 5.319}, "sites": [["Sr", "4e", 0.1661, 0.6661, 0.4941], ["Mn", "2a", 0, 0, 0], ["Ge", "4e", 0.3591, 0.8591, 0.0564], ["O", "2c", 0, 0.5, 0.8127], ["O", "4e", 0.3614, 0.8614, 0.7326], ["O", "8f", 0.0806, 0.1843, 0.7834]], "relaxed_in": "r²SCAN+U (U = 1.7 eV on Mn)", "starting_structure": "a calculated one from the Materials Project"}, "ground_state": {"method": "r²SCAN+U", "program": "our DFT code", "energy_above_hull_meV_per_atom": 0, "magnetic_order": "antiferromagnetic"}, "run_times": {"this_property": ["Our DFT code, r²SCAN+U single point with Bader charges (24 atoms, 175 k-points, spin-polarised): 53 s on 16 vCPUs (Intel Xeon)."]}}